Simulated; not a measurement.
{"formula": "ZnBe3Te4", "space_group": "P-43m", "property": "point defect", "of": {"defect": "interstitial Te"}, "method": {"name": "r²SCAN supercell at one k-point, searched from several starting structures in PBEsol, corrected for its size, and set against HSE06's band edges", "program": "VASP 6.6.1, with our DFT code for the band edges and the permittivity, and pydefect 0.10.1 for the correction", "known_error": "This sort of defect wasn't checked systematically, but donors' levels deeper than 0.1 eV were 0.4 eV from measured ones on average, and anion vacancies' 0.6 eV; formation energies were 0.5 eV off for Schottky and Frenkel pairs, nearly all in halides, and a like calculation of neutral oxygen vacancies was 0.8 eV off."}, "notes": ["The remaining notes are on the crystal's structure and ground state.", "The gap in r²SCAN is typically 20 to 30% too narrow, by our tests.", "With spin–orbit coupling a gap in r²SCAN is usually too narrow, so it needn't be nearer the real one than the gap without."], "values": {"host_band_gap_eV": 2.71, "stable_charges": [2, 0, -2], "further_charges_may_be_stable": true, "transition_levels": [{"charges": "+2/0", "above_valence_band_eV": 0.36, "below_conduction_band_eV": 2.35}, {"charges": "0/-2", "above_valence_band_eV": 2.32, "below_conduction_band_eV": 0.39}], "formation_energy_with_fermi_level_at_valence_band_top_eV": {"+2": 2.84, "+1": 3.25, "0": 3.57, "-1": 6.03, "-2": 8.21}, "formation_energy_with_fermi_level_in_mid_gap_eV": 3.57, "growth_for_these_energies": {"favours_the_defect": "most", "chemical_potentials_from_elements_at_0_K_eV": {"Te": 0.0}, "in_equilibrium_with": ["the phases into which the crystal would decompose, in its place", "elemental Te"]}, "opposite_growth": {"chemical_potentials_from_elements_at_0_K_eV": {"Te": -0.93}, "in_equilibrium_with": ["the phases into which the crystal would decompose, in its place", "elemental Be", "solid BeTe from the Materials Project"], "adds_to_formation_energy_eV": 0.93}, "capture_of_a_carrier": {"charge_before": -2, "captures": "hole", "zero_phonon_line_eV": 2.18, "relaxation_energy_eV": 0.51, "mean_phonon_energy_meV": 25, "huang_rhys_factor": null, "classical_barrier_to_nonradiative_capture_eV": 1.36, "emission_peak_if_radiative_eV": 1.67, "emission_width_at_300_K_eV": 0.4}}, "structure": {"cell": {"a": 5.777}, "sites": [["Zn", "1a", 0, 0, 0], ["Be", "3c", 0, 0.5, 0.5], ["Te", "4e", 0.2595, 0.2595, 0.2595]], "relaxed_in": "r²SCAN", "starting_structure": "a calculated one, made by putting other elements into a structure from the Materials Project or the Crystallography Open Database and relaxing it with the learned potential PET-OMat"}, "ground_state": {"method": "r²SCAN", "program": "our DFT code", "energy_above_hull_meV_per_atom": 17, "magnetic_order": "none"}, "notes_on_the_results": {"notes": ["Charges from +2 to −2 were calculated, in a supercell of 48 atoms whose images lie 10.0 Å apart. There, at one mean-value k-point, away from Γ, VASP relaxed 17 defect structures with PBEsol, and then, with r²SCAN, the best at each charge that the defect held. A relaxation stops, often at its first step in the second functional, once it is predicted to gain under 4 meV more in the first or 8 meV in the second, and that gain is counted. One that runs out of steps may have up to 50 meV left. The size correction (after Kumagai and Oba) uses a static permittivity of 8.8.", "Aligned by the mean electrostatic potential, HSE06's valence-band top lies 0.28 eV below r²SCAN's, and its conduction-band bottom 0.18 eV above r²SCAN's, whose gap is 2.26 eV with the supercell's settings. These values leave out spin–orbit coupling, which narrows the ground state's gap by 0.28 eV. Unless it is said below, a deep level stays put while those edges move, so its depth changes by that edge's shift.", "The level (+2/0) takes more than one electron at once, but there the charge +1 lies 0.05 eV higher, so near that a negative U isn't shown. The level (0/−2) takes more than one electron at once (negative U), and there the charge −1 lies 0.14 eV higher.", "At a charge of −2, it has 2 Be at 2.34 Å and 1 Zn at 2.52 Å, and 2 Te atoms have moved 0.8 Å away from it. At a charge of 0, it has 2 Be at 2.35 to 2.43 Å and 1 Te at 2.66 Å, and one Te atom has moved 1.4 Å away from it. At a charge of +2, it has 1 Be at 2.29 Å and 2 Te at 2.75 Å, and one Be atom has moved 1.2 Å away from it.", "These energies put the crystal 17 meV per atom above its competing phases of other formulas, which is within the functional's error, so it is taken as level with them, which narrows the chemical potentials' range or fixes them.", "At a charge of −2 the defect can capture a hole from the valence-band top, which frees 2.18 eV. The atoms then move, by 10.2 amu^½ Å in mass-weighted distance, and give 0.51 eV to phonons, so the emission peaks at 1.67 eV. Of that relaxation, 0.07 eV is the correction for the cell's size, mostly for the ions' polarisation beyond it. The motion and its forces are only those within the cell. By the forces that set off that motion, the phonons' mean energy is 25 meV, and so the Huang–Rhys factor is 20. That makes the band 0.27 eV wide at half its height in the cold, and 0.40 eV at 300 K. The two states' parabolas cross 1.4 eV up, which is the classical barrier to capture without light. Any error in HSE06's gap passes into these energies. This capture is at the level (−1/−2), 2.18 eV above the valence-band top and 0.53 eV below the conduction-band bottom. That isn't among the levels above, since the state at a charge of −1 misses being stable by 0.14 eV where it comes nearest. In that state, with one unpaired electron and 53% of the atoms' spin on two Te, it has 2 Be at 2.31 to 2.67 Å and 1 Zn at 2.61 Å, and one Te atom has moved 1.1 Å away from it. Stiff modes rule the phonons' mean energy, and far softer ones the atoms' motion, so that Huang–Rhys factor can't be trusted. In our tests in GaN, this method's emission peaks were 0.15 to 0.9 eV too low.", "Each charge's spin was chosen at a k-point that splits degenerate levels, and in PBEsol unless another came close there, so a higher one may be the true one. Only its likeliest places were calculated, so a lower one may have been missed. Only the nearest neighbours are listed, so longer bonds may be left out. HSE06 often makes so wide a gap too narrow, by a few tenths of an eV or, in the widest, by over 2 eV, so levels may lie further from one edge or both than is given, and one just inside the true gap may be missed. The edges' error also passes into the formation energies of charged states, and of those with a shallow or localised carrier."]}, "run_times": {"this_property": ["Our DFT code, r²SCAN single point (8 atoms, 54 k-points): 6 s on 4 vCPUs (AMD EPYC).", "Our DFT code, HSE06 single point (8 atoms, 54 k-points): 15 s on 16 vCPUs (AMD EPYC).", "Our DFT code, r²SCAN single point with band energies (8 atoms, 5×5×5 k-mesh, bands at 4 k-points): 8 s on 4 vCPUs (AMD EPYC).", "Our DFT code, r²SCAN DFPT Γ-point phonons, permittivity and Born charges with their ground state (8 atoms, 5×5×5 k-mesh, further k-points of its own for the field's response): 18 s on 16 vCPUs (AMD EPYC).", "pydefect, finite-size charge corrections, 25 runs: 1 to 6 s each on 4 vCPUs (AMD EPYC), summing to 59 s.", "Its runs, timed or not, include those on the perfect crystal, and any on an element, but not those behind its hull of competing phases."]}}